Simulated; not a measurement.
{"film": "amorphous Ga₂O₃", "defect": "none", "method": "Plane-wave PAW DFT in VASP 6.6.1, with the potentials In_d, Ga_d_GW, Zn, O and H, at 450 eV, in a periodic amorphous cell of about 72 metal atoms, made self-consistent at the one k-point (¼, ¼, ¼). Each run begins with a rough one in PBEsol, which in a charged cell gives a BRMIX warning, as it starts from neutral atoms. Every run is a single point at a structure that r²SCAN relaxed in our DFT code, in a cell that a learned potential had quenched. r²SCAN and LAK are meta-GGAs, and HSE06 is a screened hybrid. A quadrupole coupling, as NMR sees it, is C_Q = eQV_zz/h, where V_zz is the largest principal value in size of the electric field gradient at the nucleus, with the atoms at rest and no spin. η is that tensor's asymmetry, from 0 to 1, and near 1 the sign of C_Q means little. Q is 2.85783 for ²H, −25.58 for ¹⁷O, 772 for ¹¹⁵In, 107 for ⁷¹Ga and 122 for ⁶⁷Zn, in mb (Pyykkö, Mol. Phys. 116, 1328, 2018), the last good to 8%. The cores are frozen, so their polarisation is left out. Semicore r²SCAN frees the s and p shells under the metals' d shells, with their _sv_GW potentials at 520 eV. In, Ga and Zn count as bonded to O within 2.65, 2.35 and 2.5 Å, and to H within 2.45, 2.2 and 2.25, and H to O within 1.3.", "film's_making": "The film is modelled by 8 cubic, periodic and stoichiometric cells of 180 atoms, with no surface and no hydrogen of their own. A learned potential cooled each from a melt, at 10 K/ps from 1,900 to 700 K, at no pressure. r²SCAN relaxed the cells to zero pressure, though a cube keeps a shear stress of about 1 GPa, and aged them: it put a vacancy (neutral, and +2) or a proton at each O, or a hydride beside each metal atom, relaxed, undid that and relaxed again, and kept any form that was over 0.04 eV lower with no O–O or metal–metal bond. A wider search can still find lower ones. A sputtered or ALD film isn't made so, and its structure may differ.", "known_errors": "Against PySCF's r²SCAN with all electrons in 11 small molecules, the gradients at In, Ga and Zn were on average 10 to 12% too small with the usual potentials, and 2 to 4% with semicore ones, which free the next s and p shells. With either they were about 4% too small at O, and 3% too large at H. In four cells of amorphous InGaZnO₄, semicore potentials raised In's by 10%, Ga's by 9% and Zn's by 4%. No value here is corrected for that. In five defects' cells with the usual potentials, a cutoff of 600 eV or four k-points moved an element's in r²SCAN by under 1% on average. No larger cell was tried, and no second code has repeated a film.", "lab_check": "Against seven measured couplings of Zn, Ga and O in crystalline oxides and hydroxides, r²SCAN's median miss was 20%, which misses our bar of 15%, LAK's 20% and HSE06's 18%. r²SCAN's were 20 to 26% too small at three Ga, 43% at the one Zn, and up to 17% too large at three O. With semicore potentials, which we tried afterwards, its median miss was 18%. We found none at In or H, or in a film.", "series": "Quadrupole couplings: perfect cells of amorphous Ga₂O₃", "cell": {"name": "cell 8", "atoms": "Ga72 O108", "side_Å": 12.96, "film's_density_g/cm³": 5.26}, "⁷¹Ga": {"columns": "the atom (and its neighbours), its shortest and longest bonds in Å, C_Q in MHz in r²SCAN, LAK, HSE06 and semicore r²SCAN, and η in r²SCAN", "rows": ["0 (4 O) 1.77 1.90 20.3 20.1 20.7 21.5 0.73", "1 (4 O) 1.84 1.86 6.6 6.5 6.9 6.9 0.65", "2 (4 O) 1.79 1.91 20.1 20.2 20.6 21.5 0.62", "3 (5 O) 1.83 2.17 -19.4 -19.6 -20.2 -20.8 0.93", "4 (4 O) 1.80 1.90 18.4 18.5 19.4 19.9 0.94", "5 (5 O) 1.86 1.97 -18.1 -18.3 -18.8 -19.7 0.82", "6 (4 O) 1.79 1.92 14.8 14.7 15.3 15.8 0.78", "7 (4 O) 1.82 1.91 25.3 25.5 26.1 27.4 0.86", "8 (5 O) 1.88 2.25 22.6 22.6 23.2 24.2 0.60", "9 (5 O) 1.81 2.18 -13.2 -13.4 -13.9 -14.4 0.58", "10 (5 O) 1.87 2.04 8.1 8.1 8.5 9.1 0.96", "11 (5 O) 1.84 2.04 22.9 23.1 23.7 24.6 0.81", "12 (4 O) 1.81 1.87 15.7 15.9 16.3 17.0 0.37", "13 (4 O) 1.81 1.86 -14.4 -14.4 -14.9 -15.6 0.26", "14 (4 O) 1.82 1.90 -16.4 -16.4 -17.1 -17.6 0.93", "15 (4 O) 1.80 1.86 -19.6 -19.6 -20.3 -21.6 0.75", "16 (5 O) 1.87 1.97 -10.9 -10.7 -11.0 -11.4 0.38", "17 (4 O) 1.82 1.87 -16.0 -16.1 -16.6 -17.8 0.20", "18 (5 O) 1.87 1.99 21.7 21.7 22.3 24.0 0.96", "19 (4 O) 1.80 1.90 19.3 19.2 19.9 21.3 0.80", "20 (5 O) 1.86 2.01 10.7 10.7 11.0 12.0 0.26", "21 (5 O) 1.83 2.22 21.6 21.8 22.2 23.3 0.62", "22 (4 O) 1.85 1.90 -10.5 -10.5 -11.0 -11.7 0.83", "23 (4 O) 1.82 1.85 -12.1 -12.1 -12.6 -13.6 0.22", "24 (6 O) 1.95 2.13 15.4 15.6 15.8 16.5 0.86", "25 (4 O) 1.82 1.88 11.7 11.7 12.0 13.2 0.85", "26 (5 O) 1.89 1.96 -17.5 -17.6 -18.2 -18.5 0.12", "27 (4 O) 1.85 1.87 12.6 12.7 12.9 13.8 0.84", "28 (6 O) 1.90 2.18 17.7 18.0 18.1 18.8 0.45", "29 (5 O) 1.81 2.02 -26.4 -26.6 -27.3 -28.9 0.45", "30 (6 O) 1.93 2.08 -7.7 -7.7 -8.0 7.3 0.87", "31 (4 O) 1.79 1.88 12.7 12.6 -13.0 14.0 0.98", "32 (5 O) 1.85 2.00 -7.5 -7.5 -7.9 -7.6 0.57", "33 (4 O) 1.84 1.89 9.8 9.8 10.0 10.7 0.25", "34 (5 O) 1.86 2.13 -18.8 -19.0 -19.5 -20.5 0.55", "35 (4 O) 1.80 1.95 24.3 24.6 25.1 26.2 0.34", "36 (5 O) 1.86 2.04 -8.3 -8.3 8.6 -9.2 0.99", "37 (5 O) 1.91 1.99 25.7 25.8 26.5 28.3 0.18", "38 (4 O) 1.82 1.89 11.9 12.0 12.1 13.4 0.90", "39 (4 O) 1.83 1.88 -13.2 -13.3 -13.9 -14.0 0.67", "40 (4 O) 1.83 1.90 12.3 12.3 12.9 13.5 0.07", "41 (5 O) 1.82 2.10 -15.3 -15.4 -15.7 -16.1 0.87", "42 (6 O) 1.92 2.18 22.0 22.3 22.6 23.5 0.36", "43 (4 O) 1.82 1.89 18.1 18.1 18.6 -19.9 0.99", "44 (4 O) 1.82 1.86 -11.6 -11.5 -11.9 -12.4 0.69", "45 (5 O) 1.82 2.20 -26.2 -26.4 -27.2 -28.4 0.58", "46 (5 O) 1.87 2.08 29.7 29.8 30.5 32.5 0.88", "47 (6 O) 1.95 2.09 -7.2 -7.3 -7.4 -8.4 0.87", "48 (4 O) 1.85 1.91 20.3 20.5 20.8 22.4 0.18", "49 (4 O) 1.82 1.89 -22.4 -22.5 -23.6 -24.3 0.65", "50 (4 O) 1.82 1.90 18.8 18.8 19.4 20.5 0.58", "51 (6 O) 1.87 2.22 9.0 9.0 9.3 9.9 0.84", "52 (5 O) 1.88 2.01 -18.1 -18.3 -18.8 19.3 0.98", "53 (4 O) 1.77 1.87 22.0 22.1 22.8 23.8 0.50", "54 (5 O) 1.81 2.14 21.7 22.1 22.5 22.9 0.80", "55 (4 O) 1.82 1.87 20.1 20.2 20.7 21.5 0.93", "56 (4 O) 1.81 1.90 21.3 21.3 22.0 23.0 0.35", "57 (4 O) 1.84 1.86 -21.7 -21.9 -22.8 -23.3 0.78", "58 (5 O) 1.88 2.02 12.5 12.5 12.9 13.8 0.97", "59 (5 O) 1.86 2.05 9.4 9.4 9.7 -9.8 1.00", "60 (4 O) 1.82 1.86 -13.7 -13.7 -14.4 -14.8 0.51", "61 (5 O) 1.87 2.05 12.2 -12.3 -12.6 13.3 1.00", "62 (4 O) 1.81 1.92 -17.8 -17.8 -18.6 -19.8 0.91", "63 (4 O) 1.83 1.85 14.8 14.7 15.2 16.2 0.55", "64 (5 O) 1.89 2.00 -16.3 -16.4 -16.9 -17.5 0.44", "65 (5 O) 1.90 1.96 27.9 28.3 28.6 30.5 0.06", "66 (4 O) 1.81 1.92 31.2 31.2 32.3 33.8 0.11", "67 (5 O) 1.87 2.05 9.2 9.2 9.6 10.0 0.44", "68 (5 O) 1.84 2.23 16.1 16.2 16.5 16.9 0.41", "69 (4 O) 1.82 1.89 18.5 18.6 19.3 20.4 0.42", "70 (4 O) 1.78 1.89 -23.6 -23.6 -24.6 -25.3 0.65", "71 (4 O) 1.79 1.87 25.5 25.3 26.2 27.3 0.74"], "mean_size_of_C_Q_MHz": {"all": {"r²SCAN": 17.0, "LAK": 17.1, "HSE06": 17.6, "semicore r²SCAN": 18.5}, "the 38 with 4 O": {"r²SCAN": 17.3, "LAK": 17.4, "HSE06": 18.0, "semicore r²SCAN": 18.9}, "the 28 with 5 O": {"r²SCAN": 17.4, "LAK": 17.5, "HSE06": 18.0, "semicore r²SCAN": 18.8}, "the 6 with 6 O": {"r²SCAN": 13.2, "LAK": 13.3, "HSE06": 13.5, "semicore r²SCAN": 14.1}}}, "¹⁷O": {"columns": "the atom (and its neighbours), its shortest and longest bonds in Å, C_Q in MHz in r²SCAN, LAK, HSE06 and semicore r²SCAN, and η in r²SCAN", "rows": ["72 (Ga2) 1.77 1.79 -5.69 -5.29 -5.95 -5.72 0.22", "73 (Ga3) 1.85 2.04 5.60 5.18 5.84 5.62 0.49", "74 (Ga3) 1.85 1.89 6.26 5.92 6.39 6.28 0.39", "75 (Ga3) 1.83 2.09 5.94 5.61 6.10 5.97 0.31", "76 (Ga3) 1.82 2.13 6.20 5.87 6.33 6.21 0.47", "77 (Ga3) 1.86 1.93 6.12 5.68 6.33 6.14 0.58", "78 (Ga3) 1.78 2.00 4.93 4.63 5.07 4.94 0.93", "79 (Ga3) 1.82 1.95 5.56 5.16 5.73 5.58 0.52", "80 (Ga3) 1.86 1.89 5.70 5.31 5.89 5.73 0.37", "81 (Ga3) 1.85 1.88 5.40 5.01 5.60 5.42 0.26", "82 (Ga3) 1.84 1.99 4.98 4.75 5.12 5.00 0.52", "83 (Ga3) 1.82 1.95 4.74 4.44 4.92 4.76 0.23", "84 (Ga3) 1.83 2.04 5.35 5.05 5.45 5.37 0.43", "85 (Ga3) 1.86 1.95 6.18 5.76 6.39 6.21 0.49", "86 (Ga3) 1.81 2.25 5.59 5.24 5.78 5.61 0.40", "87 (Ga3) 1.83 1.98 4.29 3.99 4.45 4.30 0.59", "88 (Ga3) 1.82 1.93 -4.12 3.91 4.24 -4.14 1.00", "89 (Ga3) 1.90 1.95 6.13 5.80 6.27 6.15 0.61", "90 (Ga3) 1.81 1.91 6.07 5.68 6.25 6.09 0.29", "91 (Ga3) 1.82 1.99 5.09 4.77 5.28 5.10 0.17", "92 (Ga3) 1.82 1.94 6.70 6.32 6.85 6.72 0.25", "93 (Ga3) 1.82 1.94 4.25 3.93 4.44 4.26 0.88", "94 (Ga3) 1.80 2.03 4.98 4.63 5.19 5.00 0.52", "95 (Ga3) 1.86 1.90 5.31 4.92 5.54 5.32 0.28", "96 (Ga3) 1.89 1.92 6.12 5.76 6.29 6.14 0.10", "97 (Ga3) 1.87 1.93 2.39 2.15 2.56 2.41 0.63", "98 (Ga4) 1.91 2.23 2.23 2.12 2.32 2.24 0.71", "99 (Ga3) 1.82 1.97 5.69 5.25 5.92 5.71 0.66", "100 (Ga3) 1.90 1.92 6.07 5.76 6.23 6.09 0.22", "101 (Ga3) 1.87 1.93 5.86 5.40 6.10 5.88 0.69", "102 (Ga3) 1.86 1.98 4.19 3.91 4.27 4.21 0.26", "103 (Ga3) 1.84 1.87 4.00 3.66 4.21 4.02 0.21", "104 (Ga3) 1.84 2.00 5.26 4.90 5.44 5.28 0.93", "105 (Ga3) 1.82 2.00 4.81 4.48 4.98 4.82 0.52", "106 (Ga3) 1.81 2.05 5.37 4.98 5.57 5.38 0.37", "107 (Ga3) 1.83 2.08 -5.24 -4.96 -5.42 -5.27 0.95", "108 (Ga3) 1.84 2.14 4.77 4.47 4.96 4.79 0.80", "109 (Ga3) 1.81 1.93 5.16 4.70 5.37 5.18 0.34", "110 (Ga3) 1.83 1.92 4.68 4.42 4.85 4.70 0.41", "111 (Ga3) 1.87 1.92 6.50 6.05 6.73 6.53 0.32", "112 (Ga3) 1.83 1.89 4.58 4.21 4.79 4.59 0.56", "113 (Ga3) 1.82 2.06 6.17 5.76 6.37 6.18 0.35", "114 (Ga3) 1.82 1.98 5.77 5.46 5.92 5.79 0.88", "115 (Ga3) 1.86 1.90 5.98 5.61 6.15 6.00 0.10", "116 (Ga3) 1.83 2.01 4.65 4.36 4.78 4.67 0.48", "117 (Ga4) 1.87 2.18 2.94 2.80 3.03 2.95 0.76", "118 (Ga3) 1.87 1.93 3.58 3.37 3.75 3.59 0.56", "119 (Ga4) 1.84 2.22 -3.35 -3.18 -3.46 -3.36 0.70", "120 (Ga3) 1.84 2.00 5.78 5.47 5.93 5.79 0.95", "121 (Ga4) 1.93 2.20 -2.22 -2.05 -2.33 -2.23 0.17", "122 (Ga3) 1.85 1.90 6.03 5.60 6.24 6.04 0.26", "123 (Ga3) 1.86 1.94 6.72 6.38 6.87 6.75 0.15", "124 (Ga3) 1.82 2.00 4.68 4.42 4.80 4.70 0.56", "125 (Ga3) 1.80 2.13 5.17 4.78 5.34 5.19 0.93", "126 (Ga3) 1.85 1.89 6.38 5.93 6.60 6.41 0.31", "127 (Ga3) 1.80 1.89 4.45 4.11 4.64 4.47 0.52", "128 (Ga3) 1.82 1.96 4.87 4.51 5.06 4.89 0.69", "129 (Ga3) 1.85 1.95 5.00 4.73 5.11 5.01 0.76", "130 (Ga3) 1.82 2.00 5.35 4.91 5.56 5.36 0.66", "131 (Ga3) 1.84 1.99 5.88 5.50 6.05 5.90 0.72", "132 (Ga3) 1.88 1.96 3.24 3.11 3.33 3.25 0.38", "133 (Ga3) 1.90 2.04 -4.08 -3.87 -4.26 -4.09 0.66", "134 (Ga3) 1.83 2.00 5.47 4.98 5.72 5.49 0.54", "135 (Ga3) 1.84 2.17 5.19 4.83 5.39 5.21 0.69", "136 (Ga3) 1.84 1.96 3.03 2.76 3.18 3.04 0.45", "137 (Ga3) 1.81 1.96 5.80 5.53 5.93 5.83 0.40", "138 (Ga3) 1.83 1.91 5.73 5.31 5.96 5.75 0.12", "139 (Ga3) 1.84 2.18 5.51 5.21 5.66 5.53 0.31", "140 (Ga3) 1.77 1.95 5.44 5.05 5.64 5.47 0.60", "141 (Ga3) 1.87 1.91 6.15 5.87 6.27 6.18 0.35", "142 (Ga3) 1.82 2.03 4.90 4.56 5.07 4.92 0.61", "143 (Ga3) 1.81 2.05 4.92 4.62 5.09 4.93 0.79", "144 (Ga4) 1.87 2.22 4.15 3.97 4.25 4.16 0.27", "145 (Ga3) 1.80 1.96 5.22 4.84 5.44 5.24 0.54", "146 (Ga3) 1.87 1.88 5.37 5.02 5.54 5.39 0.45", "147 (Ga3) 1.88 1.89 6.38 5.96 6.57 6.41 0.10", "148 (Ga3) 1.85 1.91 4.75 4.40 4.94 4.77 0.23", "149 (Ga3) 1.83 1.85 5.14 4.79 5.36 5.16 0.26", "150 (Ga3) 1.87 1.92 4.01 3.75 4.14 4.03 0.07", "151 (Ga3) 1.81 1.99 3.54 3.29 3.67 3.57 0.23", "152 (Ga3) 1.82 1.89 4.85 4.56 5.01 4.87 0.68", "153 (Ga3) 1.86 2.03 5.16 4.89 5.25 5.18 0.58", "154 (Ga3) 1.81 2.09 -5.49 -5.21 -5.64 -5.52 0.60", "155 (Ga3) 1.86 2.02 4.91 4.61 5.10 4.93 0.43", "156 (Ga3) 1.90 1.98 5.51 5.30 5.61 5.53 0.49", "157 (Ga3) 1.89 1.95 5.85 5.53 6.01 5.87 0.47", "158 (Ga3) 1.84 2.04 5.56 5.08 5.82 5.57 0.28", "159 (Ga3) 1.83 1.98 5.45 5.04 5.67 5.47 0.68", "160 (Ga3) 1.79 1.95 5.07 4.67 5.28 5.09 0.30", "161 (Ga3) 1.82 2.02 -4.81 -4.58 5.00 -4.83 0.99", "162 (Ga3) 1.89 1.92 5.56 5.35 5.69 5.59 0.08", "163 (Ga3) 1.85 2.05 6.12 5.81 6.26 6.14 0.69", "164 (Ga3) 1.85 1.92 4.60 4.29 4.78 4.62 0.30", "165 (Ga3) 1.84 2.10 5.18 4.83 5.37 5.20 0.40", "166 (Ga3) 1.88 1.95 4.84 4.52 5.00 4.86 0.23", "167 (Ga3) 1.85 2.01 5.66 5.25 5.89 5.68 0.21", "168 (Ga3) 1.87 1.97 5.61 5.38 5.74 5.64 0.56", "169 (Ga3) 1.86 1.97 5.74 5.43 5.91 5.76 0.66", "170 (Ga3) 1.84 1.94 6.26 5.89 6.42 6.28 0.38", "171 (Ga3) 1.83 2.01 5.05 4.75 5.22 5.06 0.41", "172 (Ga3) 1.85 2.02 6.48 6.13 6.63 6.50 0.18", "173 (Ga3) 1.85 1.88 4.89 4.54 5.10 4.91 0.10", "174 (Ga3) 1.85 1.94 5.13 4.75 5.35 5.14 0.15", "175 (Ga3) 1.79 1.94 4.77 4.38 4.97 4.78 0.35", "176 (Ga3) 1.83 2.18 5.94 5.58 6.11 5.97 0.36", "177 (Ga3) 1.82 1.93 5.91 5.49 6.15 5.93 0.15", "178 (Ga3) 1.82 1.99 5.77 5.34 5.99 5.79 0.19", "179 (Ga3) 1.79 1.97 3.11 2.84 3.27 3.12 0.45"], "mean_size_of_C_Q_MHz": {"all": {"r²SCAN": 5.15, "LAK": 4.82, "HSE06": 5.33, "semicore r²SCAN": 5.17}, "the 102 with 3 metals": {"r²SCAN": 5.25, "LAK": 4.91, "HSE06": 5.43, "semicore r²SCAN": 5.27}, "the 5 with 4 metals": {"r²SCAN": 2.98, "LAK": 2.82, "HSE06": 3.08, "semicore r²SCAN": 2.99}}}, "run_times": ["r²SCAN ground state, with core levels and field gradients, in VASP (180 atoms): 736 s on 16 vCPUs (AMD EPYC).", "LAK ground state, with core levels and field gradients, in VASP (180 atoms): 647 s on 16 vCPUs (Intel Xeon).", "HSE06 ground state, with core levels and field gradients, in VASP (180 atoms): 3,949 s on 16 vCPUs (AMD EPYC).", "semicore r²SCAN ground state, with core levels and field gradients, in VASP (180 atoms): 2,738 s on 16 vCPUs (AMD EPYC)."]}